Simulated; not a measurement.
{"formula": "PaPSe", "space_group": "I4/mmm", "property": "electric field gradients and quadrupole couplings", "method": {"name": "r²SCAN", "program": "dft", "known_error": "In our tests on 74 crystals, none a known magnet or with a U, 83 quadrupole couplings lay typically 10% from the measured ones, but small ones can be far off, and in four salts with nearly degenerate d orbitals Fe's Mössbauer splittings were mostly 1.6 to 3 times too large."}, "notes": ["The gradients are for atoms at rest. Vzz is the tensor's principal value of largest size.", "Spin–orbit coupling is left out, which can move the gradients at and beside Pa. In our tests it moved some heavy elements' by next to nothing, and Bi's in Bi₂Se₃ by over half.", "The gradients are those of the magnetic state, whose order, uneven filling of the orbitals or slight distortion can give a site a gradient or an asymmetry that the structure's symmetry forbids. Where it makes a site's atoms differ, the largest is given.", "The remaining notes are on the crystal's structure and ground state.", "Few compounds of Pa have been made, so a missing competing phase is likelier than usual.", "DFT can miss strong correlation in the 5f bands of protactinium, so the real states at the Fermi level may be quite different."], "caution": "Some of these results are doubtful; see the notes after them.", "values": {"sites": {"Pa": {"Vzz_1e21_V_per_m2": null}, "P": {"Vzz_1e21_V_per_m2": 9.51, "asymmetry": 0.94}, "Se": {"Vzz_1e21_V_per_m2": -3.66, "asymmetry": 0.01}}}, "structure": {"cell": {"a": 3.989, "c": 16.044}, "sites": [["Pa", "4e", 0, 0, 0.1203], ["P", "4c", 0, 0.5, 0], ["Se", "4e", 0, 0, 0.3146]], "relaxed_in": "r²SCAN", "starting_structure": "a calculated one from the Alexandria database"}, "ground_state": {"method": "r²SCAN", "program": "dft", "energy_above_hull_meV_per_atom": 13, "magnetic_order": "antiferromagnetic", "kind_of_order_is_decided_in_this_method": false}, "notes_on_the_results": {"notes": ["In 10²¹ V/m², Vzz comes out as −1.35 (asymmetry 0.90) at Pa. That isn't given as a value, since the f shell may be partly filled, and this calculation can't be relied on for which of its orbitals are filled.", "By Löwdin's projections, P's p orbital along the axis of Vzz holds 0.99 electrons, and the two across it 1.18 each on average. These counts move charge from anions to cations, so they compare only between sites with like neighbours, and to about 0.03 electron. In our tests an imbalance of under 0.2 electron followed the gradient poorly.", "At Se, a coarser mesh of k-points may change the gradient by up to a quarter, or by 0.04 × 10²¹ V/m² where it is small.", "Where the asymmetry is near 1, Vzz's sign and axis say little.", "The remaining notes are on the crystal's structure and ground state.", "Learned potentials relaxed some other structures of this formula and put them higher, and DFT didn't calculate them, so one may still be lower.", "The magnetic order is undecided, since the lowest states are too close to rank with confidence. Only some starts reach its moments, and DFT often gives such a metal moments that the real one lacks, so this one's may not be real.", "Spin–orbit coupling takes the ground state's density of states at the Fermi level from 0.69 to 1.04 per eV per atom. So large a change may come from a sharp peak, and is then unreliable.", "The moments vanish in a run with spin–orbit coupling, so the magnetic order that is given may exist only without it."]}, "run_times": {"this_property": ["r²SCAN single point with electric field gradients, 2 runs (12 atoms, spin-polarised): 74 s (405 k-points) and 2.8 min (768 k-points) on 16 vCPUs (Intel Xeon).", "r²SCAN single point (12 atoms, 400 k-points, spin-polarised): 2.7 min on 16 vCPUs (Intel Xeon).", "Together these used 1.8 vCPU-hours."]}}